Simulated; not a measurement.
{"formula": "MgHg2Cd2Se5", "space_group": "I-4m2", "property": "Bader charges", "method": {"name": "r²SCAN+rVV10, with Bader's analysis of the density", "program": "our DFT code", "known_error": "In our tests on over 100 crystals, our DFT code's and VASP's mean charges of an element differed by 0.01 e in the median, and by about 0.3 e at most, in perchlorates, where our DFT code's match a calculation with all the electrons."}, "notes": ["Sites are numbered by element in the order of the structure's list, and are given only where an element's atoms differ by 0.05 e or more.", "A Bader charge is not an oxidation state: in a salt it's usually smaller, and in an alloy it also counts how the atoms share the space.", "Our own script averages the atoms' charges, and gives any maximum of the density on a bond between two like atoms of a non-metal or metalloid to those atoms.", "The values leave out spin–orbit coupling.", "The remaining notes are on the crystal's structure and ground state.", "Without spin–orbit coupling, a narrow gap in r²SCAN+rVV10 of a compound of Sb, Te, Hg or Tl can be too wide as well as too narrow."], "values": {"mean_charges_e": {"Mg": 1.65, "Hg": 0.44, "Cd": 0.81, "Se": -0.83}, "charges_of_unlike_sites_e": {"Se1": -0.43, "Se2": -1.23, "Se3": -0.63}, "mean_basin_volumes_Å3": {"Mg": 6.9, "Hg": 27.2, "Cd": 22.2, "Se": 35.2}}, "structure": {"cell": {"a": 4.307, "c": 30.347}, "sites": [["Mg", "2a", 0, 0, 0], ["Hg", "4e", 0, 0, 0.1987], ["Cd", "4e", 0, 0, 0.403], ["Se", "2c", 0, 0.5, 0.25], ["Se", "4f", 0, 0.5, 0.0463], ["Se", "4f", 0, 0.5, 0.6473]], "relaxed_in": "r²SCAN+rVV10", "starting_structure": "a calculated one, made by putting other elements into a structure from the Materials Project or the Crystallography Open Database and relaxing it with the learned potential PET-OMat"}, "ground_state": {"method": "r²SCAN+rVV10", "program": "our DFT code", "energy_above_hull_meV_per_atom": 19, "magnetic_order": "none"}, "run_times": {"this_property": ["Our DFT code, r²SCAN+rVV10 single point with Bader charges (10 atoms, 144 k-points): 47 s on 4 vCPUs (Intel Xeon)."]}}